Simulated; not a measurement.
{"formula": "CdGaSbO5", "space_group": "C2/c", "property": "electric field gradients and quadrupole couplings", "method": {"name": "r²SCAN", "program": "dft", "known_error": "In our tests on 74 crystals, 83 quadrupole couplings of various elements lay typically 10% from the measured ones, and within 25% four times in five, though small ones can be far off."}, "notes": ["The gradients are for atoms at rest. Vzz is the tensor's principal value of largest size. A coupling is the size of eQVzz/h, for the isotope's tabulated quadrupole moment Q (Stone, IAEA, INDC(NDS)-0833, 2021). A site's number counts its element's sites in the structure's order.", "Spin–orbit coupling is left out, which can move the gradients at and beside Sb. In our tests it moved some heavy elements' by next to nothing, and Bi's in Bi₂Se₃ by over half.", "The remaining notes are on the crystal's structure and ground state.", "The gap of an oxide of Zn, Cd, In or tetravalent Sn in r²SCAN is often half the real one."], "caution": "Some of these results are doubtful; see the notes after them.", "structure": {"cell": {"a": 6.619, "b": 9.046, "c": 7.338, "beta": 114.31}, "sites": [["Cd", "4e", 0, 0.3361, 0.25], ["Ga", "4e", 0, 0.6862, 0.25], ["Sb", "4a", 0, 0, 0], ["O", "4e", 0, 0.0839, 0.25], ["O", "8f", 0.1177, 0.1972, 0.6147], ["O", "8f", 0.1886, 0.446, 0.9275]], "relaxed_in": "r²SCAN", "starting_structure": "a calculated one from the Alexandria database"}, "values": {"sites": {"Cd": {"Vzz_1e21_V_per_m2": 17.0, "asymmetry": 0.04}, "Ga": {"Vzz_1e21_V_per_m2": 3.15, "asymmetry": 0.91, "isotope": "69Ga", "quadrupole_coupling_size_MHz": 13.0, "highest_NQR_line_MHz": 7.37}, "Sb": {"Vzz_1e21_V_per_m2": -4.07, "asymmetry": 0.49, "Vzz_axis": "towards a neighbouring O", "isotope": "121Sb", "quadrupole_coupling_size_MHz": 53.4, "highest_NQR_line_MHz": 15.4}, "O1": {"Vzz_1e21_V_per_m2": -11.0, "asymmetry": 0.89, "isotope": "17O", "quadrupole_coupling_size_MHz": 6.8, "highest_NQR_line_MHz": 1.83}, "O2": {"Vzz_1e21_V_per_m2": 7.42, "asymmetry": 0.73, "isotope": "17O", "quadrupole_coupling_size_MHz": 4.59, "highest_NQR_line_MHz": 1.27}, "O3": {"Vzz_1e21_V_per_m2": 8.52, "asymmetry": 0.54, "isotope": "17O", "quadrupole_coupling_size_MHz": 5.27, "highest_NQR_line_MHz": 1.5}}}, "ground_state": {"method": "r²SCAN", "program": "dft", "energy_above_hull_meV_per_atom": 21, "magnetic_order": "none"}, "notes_on_the_results": {"notes": ["By Löwdin's projections, Sb's p orbital along the axis of Vzz holds 0.59 electrons, and the two across it 0.59 each on average. These counts move charge from anions to cations, so they compare only between sites with like neighbours, and to about 0.03 electron. In our tests an imbalance of under 0.2 electron followed the gradient poorly.", "Where the asymmetry is near 1, Vzz's sign and axis say little."]}, "run_times": {"this_property": ["r²SCAN single point with electric field gradients (16 atoms, 192 k-points): 8 s on 16 vCPUs (Intel Xeon).", "r²SCAN single point (16 atoms, 192 k-points): 19 s on 16 vCPUs (AMD EPYC).", "Together these used 7.2 vCPU-minutes."]}}